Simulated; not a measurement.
{"material": "amorphous Si₇₉N₁₆H₅ at 2.418 g/cm³", "nominal_atomic_percent": {"H": 5.0, "N": 16.0, "Si": 79.0}, "how_its_cells_were_made": "Learned potentials (NEPs) cooled 6 melts of about 105 atoms (starting temperature 2800 to 3200 K) at 6.5 to 390 K/ps, at the stated density. Of several coolings of each, the amorphous one of lowest energy was annealed by the learned potential PET-MAD. The amorphous ones were 6 from NEP89. VASP, in r²SCAN+rVV10 without spin, then relaxed each glass's atoms at 0 K. Springs hindered gas molecules from forming while it was hot. The density is an input. So fast a quench leaves far more dangling bonds than a real film has, and the composition may really crystallise or unmix.", "cell": "Number 2 of 6. One cell's values scatter about the glass's.", "atoms_in_the_cell": {"H": 5, "N": 17, "Si": 83}, "structure": {"method": "A learned potential's quench, last relaxed in r²SCAN+rVV10 by our DFT code.", "cubic_cell_side_angstrom": 12.091, "positions_angstrom": {"H": [[5.58, 0.75, 3.45], [7.18, 4.5, 1.94], [11.24, 1.84, 4.6], [0.38, 3.22, 5.47], [1.7, 10.84, 5.02]], "N": [[11.25, 11.73, 7.47], [2.61, 9.53, 8.44], [0.0, 5.52, 6.94], [9.49, 10.32, 3.35], [0.29, 9.09, 7.04], [7.23, 8.85, 3.85], [8.51, 11.46, 7.25], [11.29, 5.27, 9.63], [4.86, 6.66, 7.87], [1.08, 7.47, 9.35], [11.35, 2.77, 10.91], [2.73, 4.73, 7.62], [7.24, 11.31, 4.8], [2.33, 7.25, 6.74], [1.87, 5.21, 4.9], [7.16, 11.25, 1.97], [0.57, 3.17, 8.45]], "Si": [[10.1, 8.78, 9.24], [3.4, 1.07, 5.81], [4.74, 4.16, 10.15], [0.36, 6.77, 0.13], [10.68, 10.19, 2.1], [2.12, 9.77, 2.02], [8.55, 12.02, 8.94], [1.71, 5.65, 6.56], [0.17, 3.31, 2.21], [6.67, 0.8, 4.46], [5.93, 8.07, 1.08], [10.83, 6.52, 6.16], [3.18, 10.95, 5.24], [1.63, 10.41, 9.64], [8.4, 2.07, 3.36], [5.41, 0.93, 8.42], [9.52, 6.68, 2.31], [11.71, 10.21, 8.22], [2.74, 6.2, 3.76], [9.73, 4.93, 0.73], [8.22, 5.89, 11.32], [7.77, 3.66, 8.28], [7.32, 10.53, 6.39], [11.53, 7.87, 2.02], [1.33, 4.68, 0.62], [8.25, 7.82, 0.63], [0.52, 11.37, 2.63], [5.83, 7.13, 9.26], [11.49, 4.39, 8.11], [6.46, 4.39, 11.76], [4.09, 7.58, 6.63], [2.66, 3.59, 11.0], [6.15, 9.42, 9.84], [10.56, 0.9, 8.53], [9.9, 9.39, 11.84], [4.52, 2.97, 2.54], [8.35, 10.08, 10.24], [1.56, 8.27, 7.88], [2.76, 2.09, 3.81], [3.8, 9.81, 7.18], [3.34, 4.94, 1.89], [2.25, 3.45, 8.67], [4.2, 6.36, 10.74], [7.19, 1.75, 9.65], [11.37, 4.48, 11.19], [1.42, 1.31, 1.95], [10.03, 9.78, 4.94], [9.9, 1.73, 5.23], [5.06, 5.96, 0.73], [5.62, 8.49, 3.33], [4.44, 4.96, 7.93], [10.0, 2.85, 1.68], [0.1, 1.96, 9.63], [6.7, 3.74, 3.14], [4.86, 1.4, 0.8], [7.94, 5.95, 9.02], [6.76, 5.28, 4.85], [4.87, 6.75, 4.6], [11.93, 8.51, 5.43], [2.73, 1.45, 12.0], [6.1, 3.95, 6.65], [9.12, 7.42, 7.57], [3.18, 1.41, 8.17], [4.11, 10.29, 3.17], [8.12, 8.46, 5.45], [2.12, 7.42, 10.79], [2.58, 9.5, 11.73], [8.16, 0.51, 1.41], [5.65, 10.76, 8.01], [10.02, 1.82, 11.61], [11.59, 6.98, 9.95], [6.94, 2.03, 11.97], [9.96, 11.67, 6.27], [1.95, 0.57, 9.99], [8.93, 6.33, 4.61], [4.94, 9.78, 11.84], [1.19, 3.71, 4.34], [9.8, 2.9, 7.33], [5.6, 1.75, 6.25], [5.43, 11.35, 1.53], [1.26, 8.06, 3.48], [10.19, 11.74, 0.36], [7.76, 10.41, 3.39]]}}, "density": {"method": "It's an input.", "g_per_cm3": 2.42}, "pressure": {"method": "The static pressure at that density, in r²SCAN+rVV10 by our DFT code.", "known_error": "It was within 1.5 GPa of VASP's in 19 films. It depends on the quench, and isn't a prediction of a deposited film's stress.", "gpa": 0.9}, "thermal_conductivity": {"method": "Calculated by the harmonic theory of Allen and Feldman, in r²SCAN+rVV10 without spin, by our plane-wave PAW DFT code. That relaxed the cell's atoms again at its volume, to 0.003 eV/Å, and found its force constants by perturbation theory, at 500 eV and the k-point (¼, ¼, ¼). They were interpolated to 4×4×4 wavevectors. The long-ranged forces of the Born charges are left out in this cell, where the filled and empty levels at that k-point, which may be a defect's, lie within 0.5 eV, and the levels there are smeared by 0.05 eV. A mode's diffusivity sums its couplings to the others by the heat flux, and we gave that sum's delta function a Gaussian's standard deviation of 1.2 meV, which is four spacings of the lower half of the modes. The modes have Bose–Einstein statistics, and the structure is frozen at every temperature. Anharmonicity, the long free paths of sound waves, any electrons' heat and a film's interfaces are left out.", "known_error": "It failed its check, and can read far too low. For 17 films of silicon nitride, silicon and carbon at room temperature, it gave a median 0.7 of the measured value, and 0.4 to 1.0 for eight in ten. It told them apart no better than one constant does. Hydrogenated silicon came out at a third of the measured value, and a bulk diamond-like carbon at under a tenth. Three carbon films read 0.8 to 1.5 at room temperature, and 0.4 to 0.9 at 100 K.", "cautions": ["Some of these results are doubtful; see the notes after them."], "at_300_k_w_per_m_k": 0.734, "along_x_y_and_z_at_300_k_w_per_m_k": [0.693, 0.735, 0.774], "by_temperature_w_per_m_k": {"100 K": 0.413, "150 K": 0.56, "200 K": 0.647, "250 K": 0.7, "300 K": 0.734, "400 K": 0.772, "500 K": 0.791, "600 K": 0.802}, "notes_on_the_results": {"cautions": ["In this cell, halving or doubling the Gaussian changes the value at 100 K by 13%."]}}, "run_times": ["r²SCAN+rVV10 relaxation, perturbation theory and Allen–Feldman sums in our DFT code (105 atoms): 649 s on 16 vCPUs (AMD EPYC)."]}